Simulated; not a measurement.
{"formula": "CsTl2PBr6", "space_group": "R3m", "property": "effective masses", "method": {"name": "r²SCAN+rVV10 without spin–orbit coupling or phonons, as the bare bands' conductivity masses, averaged over each edge's carriers at 300 K", "program": "The DFT code and BoltzTraP2 26.3.1", "known_error": "Without spin–orbit coupling, masses in compounds of Tl, Pb, Bi, Po or At can be far off, and in our tests on two lead chalcogenides were about four times the measured ones or more."}, "notes": ["A carrier's mass is the harmonic mean over directions.", "The distance to the next band is the least at one k-point, among the states within 0.1 eV of the edge.", "Spin–orbit coupling on its heavy atoms can change the masses markedly.", "Coordinates of k are in the reciprocal axes of the conventional cell.", "The remaining notes are on the crystal's structure and ground state.", "Without spin–orbit coupling, the gap in r²SCAN+rVV10 of a halide of Tl or Pb is typically about 10% too narrow.", "With spin–orbit coupling a gap in r²SCAN+rVV10 is usually too narrow, so it needn't be nearer the real one than the gap without."], "caution": "The crystal's structure or ground state is in some doubt; see the notes after the results.", "values": {"electron_mass_mₑ": 0.61, "electron_masses_by_direction_mₑ": {"in the ab plane": 0.43, "along c": 3.9}, "electron_density_of_states_mass_mₑ": 0.82, "effective_density_of_conduction_states_at_300_K_per_cm3": 1.9e+19, "conduction_bottom_at": "Γ", "distance_to_the_next_conduction_band_eV": 0.3, "hole_mass_mₑ": 1.4, "hole_masses_by_direction_mₑ": {"in the ab plane": 2.0, "along c": 0.82}, "hole_density_of_states_mass_mₑ": 4.0, "effective_density_of_valence_states_at_300_K_per_cm3": 2e+20, "valence_top_at": "near k = (0.16, 0.16, 1.5)", "distance_to_the_next_valence_band_eV": 0.63}, "structure": {"cell": {"a": 7.55, "c": 22.75}, "sites": [["Cs", "3a", 0, 0, 0], ["Tl", "3a", 0, 0, 0.2334], ["Tl", "3a", 0, 0, 0.7602], ["P", "3a", 0, 0, 0.4047], ["Br", "9b", 0.1682, 0.8318, 0.3277], ["Br", "9b", 0.1774, 0.8226, 0.1287]], "relaxed_in": "r²SCAN+rVV10", "starting_structure": "a calculated one from the Alexandria database"}, "ground_state": {"method": "r²SCAN+rVV10", "program": "dft", "energy_above_hull_meV_per_atom": 92, "magnetic_order": "none"}, "notes_on_the_results": {"notes": ["The remaining notes are on the crystal's structure and ground state.", "The crystal's relaxation began in space group R3 with 10 atoms in the primitive cell, and ended within 0.03 Å of the higher symmetry of space group R3m.", "The crystal's strongest bonds, judged by their lengths, formed layers before its relaxation, and now form a three-dimensional network."]}, "run_times": {"this_property": ["r²SCAN+rVV10 single point with band energies, 2 runs (10 atoms, 25 k-points): 5 s (bands at 1 k-point) and 11 s (bands at 35 k-points) on 4 vCPUs (AMD EPYC).", "r²SCAN+rVV10 single point with band energies, 4 runs (10 atoms, 25 k-points): from 19 s (bands at 267 k-points) to 63 s (bands at 320 k-points) on 16 vCPUs (Intel Xeon), summing to 2.3 min.", "BoltzTraP2, band interpolation and Boltzmann transport (10 atoms, 4 bands, 533 irreducible k-points): 4 s on 4 vCPUs (AMD EPYC).", "Together these used 38 vCPU-minutes."]}}